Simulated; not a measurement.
{"title": "First ligand exchange, on hydroxylated wurtzite ZnO(10-10), with 3.0 terminal OH, 3.0 bridging OH and 3.0 H₂O per nm²: AlMe₂(OiPr) monomer binds at O–H and loses Me as CH₄", "sort": "first ligand exchange", "process": "Steps of this sort occur in a precursor's half-cycle of atomic layer deposition. These molecules and this surface are one of many combinations that were calculated for comparison, and need not be a working process.", "equation": "O–H* + AlMe₂(OiPr) → O–AlMe(OiPr)* + CH₄", "notation": "A star marks what is bound to the surface. Me is methyl and OiPr is isopropoxo. AlMe₂(OiPr) arrives as a monomer. Such compounds can form dimers or chains, and the energies leave out what it takes to part those.", "surface": "hydroxylated wurtzite ZnO(10-10), with 3.0 terminal OH, 3.0 bridging OH and 3.0 H₂O per nm²", "molecules": ["AlMe₂(OiPr), isopropoxodimethylaluminium (DMAI)", "CH₄, methane"], "series": [{"series": "on several surfaces: AlMe₂(OiPr) monomer binds at X–H and loses Me as CH₄", "what_changes": "the surface", "here": "hydroxylated wurtzite ZnO(10-10), with 3.0 terminal OH, 3.0 bridging OH and 3.0 H₂O per nm²"}, {"series": "on hydroxylated wurtzite ZnO(10-10), with 3.0 terminal OH, 3.0 bridging OH and 3.0 H₂O per nm²: a precursor of Al binds at O–H and loses Me as CH₄", "what_changes": "the rest of the precursor", "here": "AlMe₂(OiPr) monomer"}], "method": {"slab": "The slab was cut from the bulk crystal, with 4 bilayers, of which the lowest 2 are held. Water was partly split on it, at places that were sought with the learned potential PET-MAD and ranked in r²SCAN+rVV10. Its back has the same ending, which is held too. The cell has r²SCAN+rVV10's own lattice constants. For this record DFT relaxed all but the 88 held atoms of the slab's 176 (Zn₆₄H₃₂O₈₀), in a periodic cell of 12.90 by 10.39 Å at 90° (1.34 nm²) that is 32.5 Å high.", "dft": "Plane-wave PAW DFT in our DFT code, with a cutoff of 540 eV (around which the plane waves fade out), the Γ point alone, Gaussian smearing of 0.01 eV and a dipole correction. Each gas is one molecule in a box, at the same cutoff. Structures were converged on r²SCAN+rVV10's own forces, to 0.03 eV/Å unless a doubt says otherwise, by our optimiser, in which a learned potential only chooses the next point. Each energy is then a single point with a search for lower electronic states, magnetic ones included. The values in HSE06-D3(BJ), rev-vdW-DF2, RPBE and ωB97M-V are such single points on r²SCAN+rVV10's structures, and not those methods' own minima or saddles. RPBE has no dispersion term, so can put a state that dispersion binds, as it does a large adsorbed molecule, far too high.", "search": "Paths were searched with the potential PET-MAD (PET-MAD-S 1.6, learned from r²SCAN without spin), with D3(BJ) added. From 30 choices of reacting atoms it relaxed 224 poses with the bonds half made, tried to climb from 32 of them to saddles, and drove the bonds from 20 other starts, and found 39 paths, repeats included. The choices were of these sorts: at an OH bonded to one Zn, with that group's own hydrogen; at an OH₂ bonded to one Zn, with that group's own hydrogen; at an OH bonded to three Zn, with that group's own hydrogen; at an OH₂ bonded to one Zn, with the proton of a neighbour, an OH bonded to one Zn; at an OH bonded to three Zn, with the proton of a neighbour, an OH bonded to one Zn; at an OH bonded to one Zn, with the proton of a neighbour, an OH bonded to three Zn; at an OH bonded to one Zn, with the proton of a neighbour, an OH₂ bonded to one Zn; at an OH₂ bonded to one Zn, with that group's own hydrogen, from a start that also touches an O atom bonded to three Zn; and 4 more. A second learned potential made 192 further searches for saddles and relaxed 200 poses of the adsorbed gas. The path that is given began as the second potential's proposal. 10 of the lowest paths were then tried in DFT. The record gives one that runs downhill from the gas if there is one, and otherwise the lowest, preferring those without side reactions. Each saddle has a negative curvature in DFT, and was followed down on both sides. A lower path, or another reaction altogether, may exist. Any barrier between the gas and the path's start wasn't searched for in DFT.", "zero_point_terms": "They are harmonic, from the vibrations of 18 atoms at and around the reacting bonds, with all the others held. Each is for r²SCAN+rVV10's own states, and needn't suit a method whose value is between others. None is given for a value whose free molecule isn't wholly among those atoms.", "warnings": "The optimiser's points go through the program's interface for dynamics, which can warn of a trajectory's energy whenever the search jumps to an unrelated structure. A real change of electronic state at a given structure shows against its single point, and is then listed as a doubt."}, "known_errors": ["This sort of step missed our check against measurements. Against 4 measured apparent activation energies, of silanes with silica's OH and of water with Al–CH₃, with zero-point terms added, r²SCAN+rVV10 was off by 0.27 eV on average (31% of their mean size), and too low in 2. On the same structures the error was 0.26 eV (30%) in HSE06-D3(BJ), 0.28 eV (33%) in rev-vdW-DF2, 0.48 eV (56%) in RPBE. Of 5 differences over 0.3 eV between those cases, r²SCAN+rVV10 had the right sign in 3, and was off by 0.45 eV (55%) on average. One reference was measured in supercritical CO₂, and one is our slope through two measured rates. No barrier of a metal precursor, or on a nitride, was checked. As a rough test of energies, one molecule's ligand exchanges in r²SCAN+rVV10 released this share of a whole cycle's measured heat, which includes the film's condensation: 72% for Al₂O₃.", "In 97 random steps of this kind, searched with one potential, a second search with twice the tries found a path more than 0.1 eV lower, or one with no barrier, in 16, where barriers averaged 0.9 eV. Three slower ones hadn't ended, and neither search can find a mechanism that wasn't among its routes.", "On our structures, mostly of non-metals, VASP's single points repeated 133 of r²SCAN+rVV10's barriers to 0.008 eV on average (1% of their mean size), and 159 reaction energies to 0.012 eV (1%). A finer k-mesh moved such values by under 0.01 eV on average (under 1%), and by 0.17 eV at most.", "Energies are electronic ones, extrapolated to no smearing, with no zero-point, thermal or entropy terms and no spin–orbit coupling. They hold for this slab and coverage, and the slab's size wasn't varied for this case."], "reacting_bonds": {"site_and_mechanism": "at an OH bonded to one Zn, with the proton of a neighbour, an OH bonded to three Zn", "bonds_to_form": ["H154–C178", "Al177–O164"], "bonds_to_break": ["O137–H154", "Al177–C178"], "pairs_that_the_search_drew_together": ["H173–O137"], "bonds_free_to_break_or_stay": ["O164–H173"]}, "outcome": "Two saddles were found on the path.", "values": [{"quantity": "barrier", "definition": "The energy of saddle 1 less that of the path's start. It's the path's largest rise from a minimum to a later saddle.", "eV": {"r²SCAN+rVV10": 0.8, "HSE06-D3(BJ)": 0.91, "rev-vdW-DF2": 0.76, "RPBE": 0.97, "ωB97M-V": 1.01}, "agreement": "The slab's 4 methods with dispersion span 0.25 eV, or 31% of r²SCAN+rVV10's value.", "zero_point_term_to_add_eV": {"r²SCAN+rVV10": -0.11}}, {"quantity": "saddle's energy from the gas", "definition": "The energy of saddle 1 less that of the reactants apart. It's negative where the saddle lies below the gas's level.", "eV": {"r²SCAN+rVV10": -1.43, "HSE06-D3(BJ)": -1.26, "rev-vdW-DF2": -1.07, "RPBE": 0.41, "ωB97M-V": -1.15}, "agreement": "The slab's 4 methods with dispersion agree on the sign, and span 0.36 eV, or 25% of r²SCAN+rVV10's value. RPBE, without dispersion, has the opposite sign to r²SCAN+rVV10."}, {"quantity": "reverse barrier", "definition": "The energy of saddle 1 less that of the path's end. It's the largest such rise on the way back from the path's end.", "eV": {"r²SCAN+rVV10": 0.72, "HSE06-D3(BJ)": 0.82, "rev-vdW-DF2": 0.85, "RPBE": 1.31, "ωB97M-V": 0.96}, "agreement": "The slab's 4 methods with dispersion span 0.24 eV, or 33% of r²SCAN+rVV10's value.", "zero_point_term_to_add_eV": {"r²SCAN+rVV10": -0.08}}, {"quantity": "adsorption energy", "definition": "The energy of the path's start less that of the reactants apart. It's negative where the gas binds, before it reacts. Only places near the reacting sites were searched.", "eV": {"r²SCAN+rVV10": -2.22, "HSE06-D3(BJ)": -2.17, "rev-vdW-DF2": -1.84, "RPBE": -0.56, "ωB97M-V": -2.16}, "agreement": "The slab's 4 methods with dispersion agree on the sign, and span 0.38 eV, or 17% of r²SCAN+rVV10's value. RPBE, without dispersion, has the same sign as r²SCAN+rVV10."}, {"quantity": "reaction energy", "definition": "The energy of the products apart less that of the reactants apart. It's negative where the step releases energy. The surface after was relaxed from this path's end, and may not be in its lowest form.", "eV": {"r²SCAN+rVV10": -1.86, "HSE06-D3(BJ)": -1.82, "rev-vdW-DF2": -1.71, "RPBE": -1.1, "ωB97M-V": -1.82}, "agreement": "The slab's 4 methods with dispersion agree on the sign, and span 0.15 eV, or 8% of r²SCAN+rVV10's value. RPBE, without dispersion, has the same sign as r²SCAN+rVV10."}, {"quantity": "reaction energy to the lowest product found", "definition": "The same equation's energy, to the lowest product of a separate search over sites and conformers, which a learned potential proposed and DFT relaxed. No path to that product was calculated. This case's series take this value. Its route or site, before it relaxed: at an OH₂ bonded to one Zn, with that group's own hydrogen. In it O162 is bonded to H159, Al177 and Zn141; Al177 is bonded to O189, O162, O164 and C182.", "eV": {"r²SCAN+rVV10": -3.5, "HSE06-D3(BJ)": -3.43, "rev-vdW-DF2": -3.1, "RPBE": -2.11, "ωB97M-V": -3.45}, "agreement": "The slab's 4 methods with dispersion agree on the sign, and span 0.40 eV, or 11% of r²SCAN+rVV10's value. RPBE, without dispersion, has the same sign as r²SCAN+rVV10."}, {"quantity": "reaction energy before anything leaves", "definition": "The energy of the path's end less that of the reactants apart.", "eV": {"r²SCAN+rVV10": -2.15, "HSE06-D3(BJ)": -2.08, "rev-vdW-DF2": -1.92, "RPBE": -0.9, "ωB97M-V": -2.11}, "agreement": "The slab's 4 methods with dispersion agree on the sign, and span 0.23 eV, or 11% of r²SCAN+rVV10's value. RPBE, without dispersion, has the same sign as r²SCAN+rVV10."}, {"quantity": "desorption energy of what leaves", "definition": "The energy of the products apart less that of the path's end. It includes the surface's relaxation afterwards, and no barrier to it was searched for.", "eV": {"r²SCAN+rVV10": 0.29, "HSE06-D3(BJ)": 0.26, "rev-vdW-DF2": 0.21, "RPBE": -0.21, "ωB97M-V": 0.29}, "agreement": "The slab's 4 methods with dispersion agree on the sign, and span 0.08 eV, or 28% of r²SCAN+rVV10's value. RPBE, without dispersion, has the opposite sign to r²SCAN+rVV10.", "zero_point_term_to_add_eV": {"r²SCAN+rVV10": -0.04}}], "rate_constants": {"about": "log₁₀ of rates in s⁻¹ over one saddle at one site, by harmonic transition-state theory. Each takes its method's energies, and r²SCAN+rVV10's quantum vibrations of the atoms that the zero-point terms cover, with those under 50 cm⁻¹ raised to that. The spread is that of the methods with dispersion. It isn't the whole error, since tunnelling, other paths, anharmonic motion and the other atoms' entropy are left out. None is given where a barrier is too low for the theory, or from a molecule that the method binds by under 3kT. They haven't been checked against measurements, and aren't rates of growth or etching.", "tables": [{"of": "From the path's start over saddle 1. The molecule can desorb instead, so this doesn't rank gases by how readily they react.", "rates": [{"celsius": 100, "log10_per_second": {"r²SCAN+rVV10": 3.3, "HSE06-D3(BJ)": 1.7, "rev-vdW-DF2": 3.8, "RPBE": 0.9, "ωB97M-V": 0.4}, "spread_in_decades": 3.4}, {"celsius": 200, "log10_per_second": {"r²SCAN+rVV10": 5.3, "HSE06-D3(BJ)": 4.0, "rev-vdW-DF2": 5.6, "RPBE": 3.4, "ωB97M-V": 3.0}, "spread_in_decades": 2.6}, {"celsius": 300, "log10_per_second": {"r²SCAN+rVV10": 6.6, "HSE06-D3(BJ)": 5.5, "rev-vdW-DF2": 6.9, "RPBE": 5.0, "ωB97M-V": 4.7}, "spread_in_decades": 2.2}, {"celsius": 400, "log10_per_second": {"r²SCAN+rVV10": 7.5, "HSE06-D3(BJ)": 6.6, "rev-vdW-DF2": 7.7, "RPBE": 6.2, "ωB97M-V": 5.9}, "spread_in_decades": 1.8}]}, {"of": "Backwards from the path's end over saddle 1. The molecule can desorb instead, so this doesn't rank gases by how readily they react.", "rates": [{"celsius": 100, "log10_per_second": {"r²SCAN+rVV10": 2.5, "HSE06-D3(BJ)": 1.2, "rev-vdW-DF2": 0.8, "RPBE": null, "ωB97M-V": -0.6}, "spread_in_decades": 3.1}, {"celsius": 200, "log10_per_second": {"r²SCAN+rVV10": 4.2, "HSE06-D3(BJ)": 3.2, "rev-vdW-DF2": 2.9, "RPBE": null, "ωB97M-V": 1.8}, "spread_in_decades": 2.4}, {"celsius": 300, "log10_per_second": {"r²SCAN+rVV10": 5.4, "HSE06-D3(BJ)": 4.5, "rev-vdW-DF2": 4.3, "RPBE": null, "ωB97M-V": 3.4}, "spread_in_decades": 2.0}, {"celsius": 400, "log10_per_second": {"r²SCAN+rVV10": 6.2, "HSE06-D3(BJ)": 5.5, "rev-vdW-DF2": null, "RPBE": null, "ωB97M-V": 4.5}}]}]}, "states": {"about": "All of these are r²SCAN+rVV10's, unless a key names another method. An atom's number is its place in the cell, and a bonded neighbour is any atom within about 1.3 times the sum of the covalent radii, which at a saddle can be a mere contact. Energies count from the surface before the step, with any arriving gas far away. An imaginary wavenumber is from DFT's curvature along a direction that the optimiser's model gave, so its size is a lower limit. Stiff vibrations are the harmonic ones above 1300 cm⁻¹, of the atoms around the reacting bonds alone. A slab's gap and edges are those of the whole thin slab at its k-points, surface states and underside included, so they aren't the material's own. Where a molecule has no bound empty level, its LUMO is a state of its box. The dipole is the whole cell's, and is positive where its positive end is on top.", "in_order": [{"state": "the surface before the step", "is": "a minimum", "lengths_Å": {"O137–H154": 0.99, "H173–O137": 3.3, "O164–H173": 0.96}, "stiff_vibrations_per_cm": [3182, 3837], "bonded_neighbours_Å": {"O137": "H154 0.99, Zn150 2.01, Zn134 2.03, Zn126 2.04", "H154": "O137 0.99", "O164": "H173 0.96, Zn149 1.93", "H173": "O164 0.96"}, "bader_charges_e": {"O137": -1.29, "H154": 0.63, "O164": -1.25, "H173": 0.56}, "gap_eV": {"r²SCAN+rVV10": 1.8, "HSE06-D3(BJ)": 3.14}, "band_edges_from_the_vacuum_eV": {"r²SCAN+rVV10": {"highest_filled": -5.87, "lowest_empty": -4.07}, "HSE06-D3(BJ)": {"highest_filled": -6.81, "lowest_empty": -3.67}}, "dipole_e_Å": -0.04}, {"state": "the arriving gas", "is": "a molecule of AlC₅H₁₃O", "lengths_Å": {"Al177–C178": 1.94}, "bonded_neighbours_Å": {"Al177": "O189 1.70, C178 1.94, C182 1.95", "C178": "H180 1.09, H181 1.09, H179 1.09, Al177 1.94"}, "bader_charges_e": {"Al177": 2.4, "C178": -0.76}, "homo_lumo_gap_eV": {"r²SCAN+rVV10": 5.97, "HSE06-D3(BJ)": 6.39}}, {"state": "the path's start", "is": "a minimum", "energy_eV": -2.22, "lengths_Å": {"H154–C178": 2.31, "Al177–O164": 1.85, "O137–H154": 0.97, "Al177–C178": 1.98, "H173–O137": 3.47, "O164–H173": 0.97}, "bonded_neighbours_Å": {"O137": "H154 0.97, Zn150 2.02, Zn134 2.04, Zn126 2.05", "H154": "O137 0.97", "O164": "H173 0.97, Al177 1.85, Zn149 1.96", "H173": "O164 0.97", "Al177": "O189 1.78, O164 1.85, C182 1.96, C178 1.98", "C178": "H179 1.10, H180 1.10, H181 1.10, Al177 1.98"}, "bader_charges_e": {"O137": -1.26, "H154": 0.6, "O164": -1.4, "H173": 0.61, "Al177": 2.48, "C178": -0.7, "sum over the atoms from the gas": 0.08}, "gap_eV": {"r²SCAN+rVV10": 1.62, "HSE06-D3(BJ)": 2.62}, "dipole_e_Å": -0.33}, {"state": "saddle 1", "is": "a saddle", "energy_eV": -1.43, "lengths_Å": {"H154–C178": 1.33, "Al177–O164": 1.77, "O137–H154": 1.36, "Al177–C178": 2.13, "H173–O137": 3.44, "O164–H173": 0.98}, "angles_deg": {"O137–H154–C178": 152, "Al177–C178–H154": 79, "C178–Al177–O164": 115, "H173–O164–Al177": 113}, "imaginary_wavenumber_per_cm": 1071, "bonded_neighbours_Å": {"O137": "Zn150 1.97, Zn134 1.97, Zn126 1.97", "H154": "C178 1.33", "O164": "H173 0.98, Al177 1.77, Zn149 1.98", "H173": "O164 0.98", "Al177": "O189 1.75, O164 1.77, C182 1.95, C178 2.13, H179 2.02", "C178": "H181 1.09, H180 1.09, H179 1.10, H154 1.33, Al177 2.13"}, "bader_charges_e": {"O137": -1.25, "H154": 0.42, "O164": -1.43, "H173": 0.63, "Al177": 2.49, "C178": -0.62}, "gap_eV": {"r²SCAN+rVV10": 1.8, "HSE06-D3(BJ)": 3.14}, "dipole_e_Å": 0.11, "other_bonds_since_the_reactants": "Al177–H179 formed"}, {"state": "intermediate 1", "is": "a minimum", "energy_eV": -1.76, "lengths_Å": {"H154–C178": 1.11, "Al177–O164": 1.74, "O137–H154": 2.19, "Al177–C178": 2.48, "H173–O137": 3.45, "O164–H173": 0.98}}, {"state": "saddle 2", "is": "a saddle", "energy_eV": -1.61, "lengths_Å": {"H154–C178": 1.1, "Al177–O164": 1.73, "O137–H154": 2.32, "Al177–C178": 2.63, "H173–O137": 2.45, "O164–H173": 0.97}, "angles_deg": {"O137–H154–C178": 150, "Al177–C178–H154": 63, "C178–Al177–O164": 99, "H173–O164–Al177": 114}, "imaginary_wavenumber_per_cm": 285, "bonded_neighbours_Å": {"O137": "Zn150 1.91, Zn134 1.92, Zn126 1.92", "H154": "C178 1.10", "O164": "H173 0.97, Al177 1.73, Zn149 2.03", "H173": "O164 0.97", "Al177": "O189 1.71, O164 1.73, C182 1.93", "C178": "H181 1.09, H180 1.09, H179 1.10, H154 1.10"}, "bader_charges_e": {"O137": -1.28, "H154": 0.05, "O164": -1.42, "H173": 0.61, "Al177": 2.48, "C178": -0.12}, "gap_eV": {"r²SCAN+rVV10": 1.76, "HSE06-D3(BJ)": 3.1}, "dipole_e_Å": 0.59}, {"state": "the path's end", "is": "a minimum", "energy_eV": -2.15, "lengths_Å": {"H154–C178": 1.09, "Al177–O164": 1.67, "O137–H154": 3.09, "Al177–C178": 3.12, "H173–O137": 1.01, "O164–H173": 1.62}, "bonded_neighbours_Å": {"O137": "H173 1.01, Zn150 1.99, Zn126 2.03, Zn134 2.03", "H154": "C178 1.09", "O164": "Al177 1.67, Zn149 1.90", "H173": "O137 1.01", "Al177": "O164 1.67, O189 1.73, C182 1.94", "C178": "H180 1.09, H154 1.09, H181 1.09, H179 1.09"}, "bader_charges_e": {"O137": -1.3, "H154": 0.02, "O164": -1.52, "H173": 0.64, "Al177": 2.46, "C178": -0.02}, "gap_eV": {"r²SCAN+rVV10": 1.8, "HSE06-D3(BJ)": 3.14}, "dipole_e_Å": 0.29}, {"state": "the surface after the step", "is": "a minimum", "lengths_Å": {"Al177–O164": 1.67, "H173–O137": 1.01, "O164–H173": 1.63}, "stiff_vibrations_per_cm": [1443, 1444, 2938, 3023, 3090, 3106], "bonded_neighbours_Å": {"O137": "H173 1.01, Zn150 1.99, Zn126 2.03, Zn134 2.03", "O164": "Al177 1.67, Zn149 1.91", "H173": "O137 1.01", "Al177": "O164 1.67, O189 1.73, C182 1.94"}, "bader_charges_e": {"O137": -1.3, "O164": -1.53, "H173": 0.64, "Al177": 2.46}, "gap_eV": {"r²SCAN+rVV10": 1.8, "HSE06-D3(BJ)": 3.14}, "band_edges_from_the_vacuum_eV": {"r²SCAN+rVV10": {"highest_filled": -5.43, "lowest_empty": -3.63}, "HSE06-D3(BJ)": {"highest_filled": -6.36, "lowest_empty": -3.22}}, "dipole_e_Å": 0.29}, {"state": "the leaving gas", "is": "a molecule of CH₄", "lengths_Å": {"H154–C178": 1.09}, "bonded_neighbours_Å": {"H154": "C178 1.09", "C178": "H181 1.09, H154 1.09, H179 1.09, H180 1.09"}, "bader_charges_e": {"H154": 0.0, "C178": 0.02}, "homo_lumo_gap_eV": {"r²SCAN+rVV10": 9.74, "HSE06-D3(BJ)": 10.18}}]}, "structures": {"about": "Positions in Å of the reacting groups and the atoms that hold them, with the vacuum along +z. The slab is periodic in its plane, so two bonded atoms may be printed a cell apart. The minima and saddles are r²SCAN+rVV10's.", "the path's start": "Zn126 3.31 5.19 16.80; Zn134 -0.08 5.19 16.76; O137 1.60 4.49 17.68; Zn149 1.59 7.73 17.78; Zn150 1.62 2.47 17.73; H154 1.59 4.83 18.59; O164 1.11 6.95 19.52; H173 0.15 6.97 19.63; Al177 1.90 6.31 21.06; C178 2.29 4.39 20.75; H179 2.65 3.96 21.69; H180 3.07 4.16 20.01; H181 1.40 3.81 20.48; C182 0.69 6.74 22.54; H183 -0.29 6.27 22.41; H184 0.50 7.81 22.66; H185 1.07 6.38 23.50; C186 2.99 9.49 21.14; C187 3.72 8.36 21.83; C188 5.22 8.61 21.89; O189 3.47 7.13 21.15; H190 3.19 10.45 21.62; H191 1.91 9.33 21.14; H192 3.33 9.55 20.10; H193 3.34 8.25 22.86; H194 5.73 7.75 22.33; H195 5.61 8.79 20.89; H196 5.43 9.49 22.50", "saddle 1": "Zn126 3.23 5.16 16.85; Zn134 0.03 5.15 16.86; O137 1.63 4.52 17.82; Zn149 1.56 7.74 17.71; Zn150 1.60 2.56 17.71; H154 1.98 4.73 19.12; O164 0.97 7.13 19.50; H173 0.00 7.03 19.53; Al177 1.78 6.25 20.81; C178 2.56 4.35 20.26; H179 3.08 4.74 21.15; H180 3.41 3.94 19.70; H181 1.94 3.53 20.61; C182 0.57 5.91 22.29; H183 -0.31 5.34 21.96; H184 0.19 6.84 22.72; H185 1.04 5.35 23.10; C186 2.83 9.43 21.13; C187 3.52 8.27 21.82; C188 5.01 8.52 21.96; O189 3.31 7.06 21.10; H190 3.03 10.37 21.64; H191 1.75 9.28 21.07; H192 3.22 9.51 20.11; H193 3.09 8.14 22.83; H194 5.51 7.65 22.40; H195 5.46 8.71 20.98; H196 5.20 9.38 22.59", "saddle 2": "Zn126 3.18 5.15 16.87; Zn134 0.01 5.12 16.81; O137 1.58 4.53 17.74; Zn149 1.62 7.77 17.64; Zn150 1.61 2.62 17.73; H154 2.42 4.75 19.89; O164 1.26 6.93 19.46; H173 0.63 6.25 19.19; Al177 1.91 6.73 21.05; C178 2.95 4.32 20.76; H179 3.36 5.05 21.48; H180 3.81 3.80 20.34; H181 2.30 3.63 21.28; C182 0.75 6.25 22.52; H183 0.02 5.50 22.20; H184 0.18 7.12 22.85; H185 1.29 5.85 23.38; C186 2.91 9.73 21.86; C187 3.91 8.59 21.95; C188 5.28 8.99 21.45; O189 3.44 7.49 21.16; H190 3.25 10.60 22.43; H191 1.93 9.43 22.25; H192 2.79 10.05 20.82; H193 3.98 8.26 22.99; H194 5.98 8.16 21.55; H195 5.23 9.30 20.41; H196 5.67 9.83 22.04", "the path's end": "Zn126 3.29 5.19 16.79; Zn134 -0.08 5.18 16.78; O137 1.60 4.50 17.68; Zn149 1.61 7.66 17.76; Zn150 1.61 2.51 17.76; H154 3.52 4.19 20.09; O164 1.51 6.51 19.28; H173 1.57 5.10 18.49; Al177 1.80 6.91 20.88; C178 3.08 4.07 21.08; H179 3.43 4.87 21.73; H180 3.40 3.12 21.50; H181 2.00 4.08 21.00; C182 0.59 6.72 22.38; H183 0.01 5.79 22.31; H184 -0.14 7.53 22.39; H185 1.11 6.72 23.35; C186 2.99 9.73 22.19; C187 3.87 8.49 22.10; C188 5.31 8.85 21.75; O189 3.36 7.61 21.10; H190 3.37 10.43 22.94; H191 1.97 9.46 22.46; H192 2.97 10.24 21.22; H193 3.85 7.97 23.07; H194 5.92 7.95 21.70; H195 5.34 9.35 20.78; H196 5.73 9.52 22.50"}, "run_times": ["search for the step's paths with the learned potential PET-MAD and D3(BJ) (196 atoms): 9,619 s on 16 vCPUs (AMD EPYC).", "first guesses at the step's saddles with the learned potential PET-MAD and D3(BJ) (196 atoms): 1,009 s on 16 vCPUs (AMD EPYC).", "searches for saddles and their ends with a learned potential, and not DFT, 3 runs (196 atoms): 44 to 290 s each on one shared H100.", "turning groups about their bonds, with no energies: 4 s on 4 vCPUs (AMD EPYC).", "relaxations with a learned potential, and not DFT, 2 runs (191 to 196 atoms): 58 to 81 s each on one shared H100.", "checks of the proposed structures with the learned potential PET-MAD and D3(BJ), 2 runs (196 atoms): 54 to 631 s each on 8 vCPUs (AMD EPYC).", "r²SCAN+rVV10 relaxation in our DFT code, with the learned potential PET-MAD choosing the steps, 10 runs (176 to 196 atoms): 87 to 365 s each on 16 vCPUs (AMD EPYC, Intel Xeon).", "r²SCAN+rVV10 single point in our DFT code, with a search for lower electronic states, 15 runs (176 to 196 atoms): 91 to 412 s each on 16 vCPUs (AMD EPYC, AMD EPYC 9755, AMD EPYC 9R45, Intel Xeon, Intel Xeon 6975P-C).", "r²SCAN+rVV10 relaxation of a molecule in our DFT code, with the learned potential PET-MAD choosing the steps, 3 runs (5 to 20 atoms): 16 to 46 s each on 8 vCPUs (AMD EPYC).", "r²SCAN+rVV10 single point of a molecule in our DFT code, with a search for lower electronic states, 3 runs (5 to 20 atoms): 18 to 35 s each on 8 vCPUs (AMD EPYC).", "r²SCAN+rVV10 search for saddles and their ends in our DFT code, with the learned potential PET-MAD choosing the steps (196 atoms): 5,133 s on 16 vCPUs (Intel Xeon).", "search for the lowest product with the learned potential PET-MAD and D3(BJ) (196 atoms): 985 s on 16 vCPUs (AMD EPYC).", "rev-vdW-DF2 single point in our DFT code, with a search for lower electronic states, 2 runs (176 to 191 atoms): 49 to 91 s each on 16 vCPUs (AMD EPYC, Intel Xeon).", "RPBE single point in our DFT code, with a search for lower electronic states, 2 runs (176 to 191 atoms): 50 to 193 s each on 16 vCPUs (AMD EPYC, Intel Xeon).", "HSE06-D3(BJ) single point in our DFT code, with a search for lower electronic states (191 atoms): 784 s on 16 vCPUs (AMD EPYC).", "ωB97M-V single point in our DFT code, with a search for lower electronic states (191 atoms): 2,504 s on 16 vCPUs (Intel Xeon).", "rev-vdW-DF2 single point of a molecule in our DFT code, with a search for lower electronic states, 2 runs (5 to 20 atoms): 19 to 29 s each on 8 vCPUs (AMD EPYC).", "RPBE single point of a molecule in our DFT code, with a search for lower electronic states, 2 runs (5 to 20 atoms): 10 to 18 s each on 8 vCPUs (AMD EPYC).", "HSE06-D3(BJ) single point of a molecule in our DFT code, with a search for lower electronic states (20 atoms): 15 s on one H200.", "ωB97M-V single point of a molecule in our DFT code, with a search for lower electronic states (20 atoms): 18 s on one H200.", "HSE06-D3(BJ) single point of a molecule in our DFT code, with a search for lower electronic states (5 atoms): 17 s on 8 vCPUs (AMD EPYC).", "ωB97M-V single point of a molecule in our DFT code, with a search for lower electronic states (5 atoms): 50 s on 8 vCPUs (AMD EPYC).", "HSE06-D3(BJ) single point in our DFT code, with a search for lower electronic states (176 atoms): 21 s on one H100.", "ωB97M-V single point in our DFT code, with a search for lower electronic states (176 atoms): 39 s on one H100.", "rev-vdW-DF2 single points on 5 structures in our DFT code, with a search for lower electronic states (196 atoms): 399 s on 16 vCPUs (AMD EPYC).", "RPBE single points on 5 structures in our DFT code, with a search for lower electronic states (196 atoms): 707 s on 16 vCPUs (Intel Xeon).", "HSE06-D3(BJ) single points on 5 structures in our DFT code, with a search for lower electronic states (196 atoms): 2,389 s on 16 vCPUs (AMD EPYC).", "ωB97M-V single points on 5 structures in our DFT code, with a search for lower electronic states (196 atoms): 6,489 s on 16 vCPUs (AMD EPYC).", "r²SCAN+rVV10 force constants by finite differences in our DFT code, 6 runs (176 to 196 atoms): 1,073 to 2,816 s each on 16 vCPUs (AMD EPYC, Intel Xeon).", "r²SCAN+rVV10 force constants by finite differences in our DFT code, 2 runs (5 to 20 atoms): 90 to 292 s each on 8 vCPUs (AMD EPYC)."]}